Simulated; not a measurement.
{"formula": "Fe4Ni4Rh5", "space_group": "I4/m", "property": "plasma frequency and Fermi velocity", "method": {"name": "r²SCAN", "program": "The DFT code and BoltzTraP2 26.3.1", "known_error": "In our tests on 28 metals, its plasma frequencies missed the measured ones by 13% in the median and were mostly too high, most of all in the magnets Fe and FeSn, at 1.7 and 2.6 times the measured."}, "notes": ["BoltzTraP2 interpolated the bands from 3515 irreducible k-points. The sums over the Fermi surface are at 300 K, without spin–orbit coupling. The plasma frequency is Drude's, unscreened. All electrons are taken to have one mean free path λ, which isn't calculated. Correlations that make electrons heavier are left out.", "These are the figures of the magnetic order that is given, and can change much with that order.", "The remaining notes are on the crystal's structure and ground state.", "r²SCAN puts the magnetic metals Cr, Fe and Co too low in energy beside many of their compounds, so one that has been made can seem unstable, most of all where that element is among its competing phases.", "r²SCAN can give a metal moments that are too large, or that the real one lacks, and can choose the wrong order."], "caution": "The crystal's structure or ground state is in some doubt; see the notes after the results.", "structure": {"cell": {"a": 9.405, "c": 3.684}, "sites": [["Fe", "8h", 0.146, 0.2334, 0], ["Ni", "8h", 0.075, 0.6067, 0], ["Rh", "2a", 0, 0, 0], ["Rh", "8h", 0.2979, 0.4563, 0]], "relaxed_in": "r²SCAN", "starting_structure": "a calculated one from the Alexandria database"}, "values": {"plasma_frequency_eV": 3.61, "rms_fermi_velocity_1e5_m_per_s": 3.26, "resistivity_times_mean_free_path_1e-16_ohm_m2": 15.1, "lowest_plasma_frequency_eV": 3.34, "highest_plasma_frequency_eV": 4.09, "resistivity_times_mean_free_path_along_best_axis_1e-16_ohm_m2": 11.0, "resistivity_times_mean_free_path_along_worst_axis_1e-16_ohm_m2": 18.7, "spin_polarisation_of_current_percent": 54}, "ground_state": {"method": "r²SCAN", "program": "dft", "energy_above_hull_meV_per_atom": 79, "magnetic_order": "ferromagnetic"}, "notes_on_the_results": {"notes": ["The plasma frequency is 3.34 eV in the ab plane and 4.09 along c, with a root mean square of 3.61.", "The resistivity times λ is 18.7 × 10⁻¹⁶ Ω m² in the ab plane and 11.0 along c, with a harmonic mean of 15.1.", "The mean plasma frequency is 3.17 eV for the majority spin and 1.72 eV for the minority spin, which add in squares. In these sums the two spins have 0.23 and 0.36 states per eV and atom, with root-mean-square velocities of 4.60 and 1.99 × 10⁵ m/s. With one relaxation time, the current's spin polarisation is 54%, in favour of the majority spin.", "The remaining notes are on the crystal's structure and ground state.", "The ground state leaves out spin–orbit coupling, which is strong on Rh, and can change or remove the moments, and with them the order and any gap."]}, "run_times": {"this_property": ["r²SCAN single point with band energies, 29 runs (13 atoms, 648 k-points, spin-polarised): from 25 s (bands at 181 k-points) to 1.9 min (bands at 293 k-points) on 16 vCPUs, summing to 29 min.", "BoltzTraP2, band interpolation and Boltzmann transport, 4 runs (13 atoms): from 8 s (21 bands, 96 irreducible k-points) to 19 s (22 bands, 1,311 irreducible k-points) on 4 vCPUs (AMD EPYC), summing to 47 s.", "BoltzTraP2, band interpolation and Boltzmann transport (13 atoms, 22 bands, 3,515 irreducible k-points): 45 s on 32 vCPUs (AMD EPYC).", "Together these used 8.1 vCPU-hours."]}}